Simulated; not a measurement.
{"reaction": "Ga(iPrCp)3 → Ga(iPrCp)2 + iPrCp", "what": "Loss of iPrCp from tris(isopropylcyclopentadienyl)gallium as a radical, in the gas", "ligands": {"iPrCp": "isopropylcyclopentadienyl"}, "about": "Each species is calculated as one uncharged molecule in vacuum, in its lowest form found, whatever its form in a real solid, liquid or vapour. Molecules are chosen to fill series, and some have never been made.", "series": ["Loss of iPrCp from M(iPrCp)3 as a radical, in the gas", "Loss of X from GaX3 as a radical, in the gas"], "method": {"program": "The DFT code, in Gaussian basis sets, with all electrons and scalar relativity (X2C).", "structures": "Shapes, conformers and spins were searched with the learned potential OrbMol-v2. The lowest few of each spin were then relaxed in PBE0-D3(BJ), which also gave the harmonic vibrations. That used x2c-TZVPPall on C and H, and the energies' basis on other atoms.", "energies": "Single points on those structures, each with a search for lower electronic states, in x2c-TZVPPall (quadruple zeta from K on) with added diffuse functions, and with no counterpoise correction. Open shells are unrestricted, and so is a singlet where that lowers it. Each species has the spin that is lowest in ωB97M-V, which is the main method. ωB97M(2) is a double hybrid.", "thermal_terms": "An ideal gas at 1 bar, of rigid rotors with PBE0-D3(BJ)'s unscaled harmonic vibrations. The entropy of modes under about 100 cm⁻¹ is damped by Grimme's formula. Only one conformer counts, so entropies and free energies of floppy molecules are rough. All the methods share these terms, and the spin–orbit shift.", "charges_and_bond_orders": "Intrinsic charges and spin populations come from the DFT code's own form of intrinsic atomic orbitals, and bond orders are Wiberg–Mayer indices in similar orbitals.", "spin_orbit_coupling": "Only degenerate radicals' first-order lowering is counted, from their PBE0 orbitals, or for a free atom from the DFT code's built-in PBE atom."}, "check_against_measurements": "This reaction counts as unchecked, as the check had too few cases like it. On 36 measured main-group bond enthalpies (nearly all to H, halogens or alkyls, and none of them to Ga or In), ωB97M-V is off by a mean of 10 kJ/mol (3.1%), and passes the marks that were set beforehand.", "check_of_the_search": "Of 139 random reactions that were searched again, with 2.5 times the effort and other random starts, 0 of 263 species and 2 of 32 saddles came out over 4 kJ/mol lower. The largest fall in a barrier was 41 kJ/mol (13%). The reaction enthalpies moved by a mean of 0.1 kJ/mol (0.04%). That leaves out 1 whose repeat hadn't ended.", "doubts": ["Some of these results are doubtful; see the notes after them."], "products_less_reactants": {"enthalpy_at_298_K_kJ_per_mol": {"ωB97M-V": 258.8, "PBE0-D3(BJ)": 252.2, "r²SCAN-D4": 239.8, "ωB97M(2)": 267.7}, "agreement": "The 4 values agree on its sign. They span 28 kJ/mol, or 11% of ωB97M-V's.", "its_parts_kJ_per_mol": {"ωB97M-V electronic energy": 270.9, "spin–orbit shift": 0.0, "PBE0-D3(BJ) zero-point energy": -14.9, "heating to 298 K": 2.8}, "PBE0-D3(BJ)_entropy_at_298_K_J_per_mol_K": 245, "ωB97M-V_Gibbs_energy_at_1_bar_kJ_per_mol": {"298 K": 186, "500 K": 135, "700 K": 84}, "D3(BJ)_dispersion's_part_of_PBE0's_value_kJ_per_mol": 46.3}, "the_broken_bond_in_PBE0-D3(BJ)": {"ligand": "iPrCp", "binds": "by 1 of its 5 possible donor atoms", "distances_Å": {"Ga–C": [2.014, 2.666, 2.681, 3.355, 3.357]}, "sum_of_those_bonds'_orders": 0.91, "relaxed_force_constant_N_per_m": 172, "ligand's_intrinsic_charge_e": -0.31, "ligand's_Bader_charge_e": -0.44, "electronic_energy_to_part_the_unrelaxed_fragments_kJ_per_mol": 317, "their_relaxation_afterwards_kJ_per_mol": {"the rest": -14, "the ligand": -39}}, "ceilings_on_the_rate": {"method": "A rough ceiling, as no path was searched: the equilibrium constant, times the rate at which the two products would rejoin if every collision of hard spheres 5 Å across did so, and at most kT/h. A barrier to rejoining, a change of spin or the need to line up makes the real rate lower, perhaps by powers of ten. It's the forward rate alone, in the high-pressure limit, so a small molecule at a reactor's pressure can be far slower, and a surface far faster. The rates aren't checked against measurements, and an error of 10 kJ/mol changes one 8-fold at 300 °C. The methods share their entropies, whose error can be tenfold too, and isn't in the spread.", "200 °C": {"log10_of_the_rate_per_s": {"ωB97M-V": -6.0, "PBE0-D3(BJ)": -5.3, "r²SCAN-D4": -3.9, "ωB97M(2)": -7.0}, "spread_across_methods_in_powers_of_ten": 3.1, "in_ωB97M-V": {"set_by": "the products' parting", "ΔH_kJ_per_mol": 258, "log10_of_the_prefactor_of_exp(−ΔH/RT)_per_s": 22.5}}, "300 °C": {"log10_of_the_rate_per_s": {"ωB97M-V": -1.0, "PBE0-D3(BJ)": -0.4, "r²SCAN-D4": 0.8, "ωB97M(2)": -1.8}, "spread_across_methods_in_powers_of_ten": 2.5, "in_ωB97M-V": {"set_by": "the products' parting", "ΔH_kJ_per_mol": 257, "log10_of_the_prefactor_of_exp(−ΔH/RT)_per_s": 22.5}}, "400 °C": {"log10_of_the_rate_per_s": {"ωB97M-V": 2.5, "PBE0-D3(BJ)": 3.0, "r²SCAN-D4": 4.0, "ωB97M(2)": 1.8}, "spread_across_methods_in_powers_of_ten": 2.2, "in_ωB97M-V": {"set_by": "the products' parting", "ΔH_kJ_per_mol": 256, "log10_of_the_prefactor_of_exp(−ΔH/RT)_per_s": 22.4}}}, "species": [{"species": "Ga(iPrCp)3", "name": "tris(isopropylcyclopentadienyl)gallium", "formula": "C24H33Ga", "spin": "singlet", "starts_relaxed": {"by the learned potential": 52, "by DFT, until clearly higher": 4}, "in_PBE0-D3(BJ)": {"bonds_to_the_centre": [{"ligand": "iPrCp", "count": 1, "binds": "by 1 of its 5 possible donor atoms", "distances_Å": {"Ga–C": [2.014, 2.666, 2.681, 3.355, 3.357]}, "sum_of_those_bonds'_orders": 0.91, "relaxed_force_constant_N_per_m": 172, "ligand's_intrinsic_charge_e": -0.31}, {"ligand": "iPrCp", "count": 1, "binds": "by 2 of its 5 possible donor atoms", "distances_Å": {"Ga–C": [2.043, 2.383, 2.734, 3.064, 3.235]}, "sum_of_those_bonds'_orders": 0.99, "ligand's_intrinsic_charge_e": -0.27}, {"ligand": "iPrCp", "count": 1, "binds": "by 1 of its 5 possible donor atoms", "distances_Å": {"Ga–C": [2.016, 2.626, 2.668, 3.296, 3.313]}, "sum_of_those_bonds'_orders": 0.94, "relaxed_force_constant_N_per_m": 171, "ligand's_intrinsic_charge_e": -0.3}], "angles_degrees": {"iPrCp–Ga–iPrCp": [115, 120, 122]}, "centre's_charge_e": {"intrinsic": 0.88, "Bader": 1.3}, "dipole_moment_D": 0.58, "highest_filled_level_eV": -5.97, "orbital_gap_eV": 5.3, "zero_point_energy_kJ_per_mol": 1322.3, "entropy_at_298_K_J_per_mol_K": 734, "strongest_harmonic_infrared_bands_[cm⁻¹,km/mol]": [[756, 188], [851, 154], [878, 190], [3120, 147], [3129, 118]], "atoms_Å": "Ga 0.000 0.000 0.000; C 0.806 2.660 1.883; C -0.045 1.615 2.140; C -0.120 0.747 3.362; C 1.050 0.968 4.306; C -1.448 0.954 4.090; C -0.935 1.487 0.985; C -0.601 2.595 0.093; C 0.463 3.262 0.630; H 1.618 2.982 2.519; H -0.094 -0.302 3.039; H 0.986 0.292 5.160; H 1.049 1.991 4.692; H 2.008 0.800 3.810; H -2.296 0.744 3.436; H -1.520 0.297 4.960; H -1.536 1.987 4.433; H -1.957 1.128 1.084; H -1.113 2.814 -0.833; H 0.978 4.101 0.183; C 1.995 0.202 -0.391; C 2.128 -0.511 -1.639; C 2.122 0.126 -2.998; C 1.953 -0.894 -4.115; C 1.075 1.228 -3.112; C 2.297 -1.850 -1.329; C 2.303 -2.019 0.075; C 2.148 -0.783 0.674; H 2.199 1.259 -0.255; H 3.103 0.602 -3.131; H 0.995 -1.412 -4.023; H 2.744 -1.644 -4.101; H 1.977 -0.401 -5.088; H 0.067 0.810 -3.020; H 1.140 1.724 -4.082; H 1.193 1.985 -2.336; H 2.376 -2.655 -2.046; H 2.388 -2.964 0.594; H 2.197 -0.550 1.728; C -2.927 -1.403 0.666; C -1.677 -1.973 0.646; C -1.041 -2.863 1.674; C -0.824 -4.267 1.109; C -1.840 -2.920 2.966; C -1.054 -1.600 -0.626; C -2.068 -0.859 -1.372; C -3.166 -0.722 -0.567; H -3.625 -1.452 1.489; H -0.048 -2.458 1.907; H -0.334 -4.908 1.846; H -0.201 -4.243 0.215; H -1.781 -4.722 0.842; H -2.826 -3.357 2.795; H -1.327 -3.539 3.704; H -1.982 -1.927 3.395; H -0.326 -2.237 -1.119; H -1.946 -0.484 -2.378; H -4.065 -0.174 -0.811"}}, {"species": "Ga(iPrCp)2", "name": "bis(isopropylcyclopentadienyl)gallium", "formula": "C16H22Ga", "spin": "doublet", "⟨S²⟩_in_ωB97M-V": 0.76, "starts_relaxed": {"by the learned potential": 52, "by DFT, until clearly higher": 4}, "in_PBE0-D3(BJ)": {"bonds_to_the_centre": [{"ligand": "iPrCp", "count": 1, "binds": "by 5 of its 5 possible donor atoms", "distances_Å": {"Ga–C": [2.398, 2.409, 2.41, 2.457, 2.466]}, "sum_of_those_bonds'_orders": 1.15, "ligand's_intrinsic_charge_e": -0.25}, {"ligand": "iPrCp", "count": 1, "binds": "by 1 of its 5 possible donor atoms", "distances_Å": {"Ga–C": [2.236, 2.596, 2.784, 3.152, 3.253]}, "sum_of_those_bonds'_orders": 0.9, "relaxed_force_constant_N_per_m": 38, "ligand's_intrinsic_charge_e": -0.23}], "angles_degrees": {"iPrCp–Ga–iPrCp": [124]}, "centre's_charge_e": {"intrinsic": 0.48, "Bader": 0.82}, "centre's_intrinsic_spin_population": 0.48, "dipole_moment_D": 1.27, "highest_filled_level_eV": -5.21, "orbital_gap_eV": 2.25, "zero_point_energy_kJ_per_mol": 876.3, "entropy_at_298_K_J_per_mol_K": 602, "strongest_harmonic_infrared_bands_[cm⁻¹,km/mol]": [[746, 88], [800, 74], [3039, 81], [3118, 72], [3124, 131]], "atoms_Å": "Ga 0.000 0.000 0.000; C 1.563 -1.194 1.392; C 1.652 -1.737 0.081; C 2.864 -1.708 -0.799; C 2.516 -1.576 -2.275; C 3.722 -2.949 -0.553; C 0.407 -2.367 -0.187; C -0.416 -2.237 0.951; C 0.289 -1.503 1.922; H 2.344 -0.640 1.890; H 3.454 -0.831 -0.509; H 1.938 -2.437 -2.621; H 3.423 -1.526 -2.881; H 1.927 -0.677 -2.465; H 3.997 -3.037 0.499; H 3.175 -3.852 -0.833; H 4.639 -2.909 -1.146; H 0.146 -2.881 -1.100; H -1.427 -2.605 1.044; H -0.079 -1.214 2.896; C -1.787 1.495 -2.123; C -2.099 0.306 -1.497; C -2.465 -1.010 -2.113; C -3.976 -1.091 -2.335; C -1.713 -1.279 -3.408; C -2.155 0.594 -0.067; C -1.931 2.003 0.097; C -1.690 2.531 -1.151; H -1.634 1.627 -3.185; H -2.198 -1.796 -1.397; H -4.294 -0.336 -3.057; H -4.261 -2.074 -2.718; H -4.522 -0.914 -1.407; H -0.633 -1.251 -3.251; H -1.960 -0.532 -4.165; H -1.978 -2.257 -3.814; H -2.622 -0.054 0.664; H -1.920 2.528 1.040; H -1.437 3.560 -1.362"}}, {"species": "iPrCp", "name": "isopropylcyclopentadienyl radical", "formula": "C8H11", "smiles": "CC(C)C1=CC=C[CH]1", "spin": "doublet", "⟨S²⟩_in_ωB97M-V": 0.766}], "notes_on_the_results": {"doubts": ["In PBE0-D3(BJ), Ga(iPrCp)2 has a rearranged form, with 1 C–Ga bond broken, that is about 15 kJ/mol lower. The values are for the intact form."]}, "run_times": ["search over shapes, conformers and spins, with the learned potential OrbMol-v2, 3 runs (19 to 58 atoms): 40 to 1,161 s each on 4 vCPUs (AMD EPYC).", "PBE0-D3(BJ) relaxations and vibrations, in the DFT code (58 atoms): 1,213 s on 32 vCPUs (AMD EPYC).", "single points in four functionals, with PBE0's charges and bond orders, in the DFT code (58 atoms): 453 s on 32 vCPUs (AMD EPYC).", "PBE0-D3(BJ) relaxations and vibrations, in the DFT code (39 atoms): 2,711 s on 16 vCPUs (Intel Xeon).", "single points in four functionals, with PBE0's charges and bond orders, in the DFT code (39 atoms): 334 s on 16 vCPUs (AMD EPYC).", "PBE0-D3(BJ) relaxations and vibrations, in the DFT code (19 atoms): 66 s on 8 vCPUs (AMD EPYC).", "single points in four functionals, with PBE0's charges and bond orders, in the DFT code (19 atoms): 61 s on 8 vCPUs (AMD EPYC).", "PBE0-D3(BJ) single points of the two unrelaxed fragments, in the DFT code (39 atoms): 19 s on 16 vCPUs (AMD EPYC)."]}